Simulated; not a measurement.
{"formula": "Sn3GeO8", "space_group": "Immm", "property": "point defect", "of": {"defect": "Fe on Sn's site", "site": ["Sn", "4f", 0.2494, 0.5, 0]}, "method": {"name": "r²SCAN supercell at one k-point, searched from several starting structures in PBEsol, corrected for its size, and set against HSE06's band edges", "program": "VASP 6.6.1, with our DFT code for the band edges and the permittivity, and pydefect 0.10.1 for the correction", "known_error": "Twenty-nine levels of Ti to Cu, nearly all in tetrahedral semiconductors, were 0.2 eV from measured ones on average, but both in gaps of over 3.5 eV were 0.8 too high; formation energies were 0.5 eV off for Schottky and Frenkel pairs, nearly all in halides, and a like calculation of neutral oxygen vacancies was 0.8 eV off."}, "notes": ["Where Fe has a partly filled d or f shell, its levels are less sure, since r²SCAN misplaces such a shell.", "Only the nearest neighbours are listed, so longer bonds may be left out. An element's sites are numbered in the order in which the structure lists them.", "The remaining notes are on the crystal's structure and ground state.", "The gap of an oxide of Zn, Cd, In or tetravalent Sn in r²SCAN is often half the real one."], "caution": "Some of these results are doubtful; see the notes after them.", "values": {"stable_charges": null, "transition_levels": null, "formation_energy_with_fermi_level_at_valence_band_top_eV": null, "formation_energy_with_fermi_level_in_mid_gap_eV": null}, "structure": {"cell": {"a": 6.239, "b": 6.609, "c": 6.627}, "sites": [["Sn", "2a", 0, 0, 0], ["Sn", "4f", 0.2494, 0.5, 0], ["Ge", "2b", 0, 0.5, 0.5], ["O", "4g", 0, 0.3028, 0], ["O", "4h", 0, 0.2028, 0.5], ["O", "8m", 0.2675, 0, 0.1874]], "relaxed_in": "r²SCAN", "starting_structure": "an ordered model of a disordered alloy, made by putting other elements into a structure from the Materials Project or the Crystallography Open Database and relaxing it with the learned potential PET-OMat"}, "ground_state": {"method": "r²SCAN", "program": "our DFT code", "energy_above_hull_meV_per_atom": 35, "magnetic_order": "none"}, "notes_on_the_results": {"notes": ["Charges from +2 to −4 were calculated, in a supercell of 96 atoms whose images lie 11.2 Å apart. There, at one mean-value k-point, away from Γ, VASP relaxed 84 defect structures with PBEsol, and then, with r²SCAN, the best at each charge that the defect held. A relaxation stops, often at its first step in the second functional, once it is predicted to gain under 4 meV more in the first or 8 meV in the second, and that gain is counted. One that runs out of steps may have up to 50 meV left. The size correction (after Kumagai and Oba) uses a static permittivity of 10.2 to 13.8 by axis. Each of two sites of Sn had its own search through the charges. The numbers here are for the site Sn2, on which the defect costs least in PBEsol at a charge of −2.", "The band edges are HSE06's, by our DFT code, 2.9 eV apart. Aligned by the mean electrostatic potential, HSE06's valence-band top lies 0.90 eV below r²SCAN's, and its conduction-band bottom 0.19 eV above r²SCAN's, whose gap is 1.78 eV with the supercell's settings. These values leave out spin–orbit coupling, which hardly changes the ground state's gap. Unless it is said below, a deep level stays put while those edges move, so its depth changes by that edge's shift.", "The defect's levels aren't settled, since at a charge of −2 a run didn't finish or didn't settle.", "The study goes on without counting those runs of the defect, so none of the numbers below is settled. That leaves no calculated state at a charge of −2, though one there may be stable. It may lie far lower, so any formation energy below may be far too high, and any charge beyond those that were calculated is a guess. As the Fermi level rises through the gap, the defect's charge goes from +1 to 0, then −1. (+1/0) lies 1.22 eV above the valence-band top and 1.65 eV below the conduction-band bottom. (0/−1) lies 1.61 eV above the valence-band top and 1.26 eV below the conduction-band bottom.", "At a charge of −1, with five unpaired electrons and 86% of the atoms' spin on one Fe, it has 6 O at 1.98 to 2.06 Å, where Sn had 6 O at 2.03 to 2.07 Å. At a charge of 0, with four unpaired electrons and 87% of the atoms' spin on one Fe, it has 6 O at 1.88 to 2.08 Å, where Sn had 6 O at 2.03 to 2.07 Å. At a charge of +1, with three unpaired electrons and 86% of the atoms' spin on one Fe, it has 6 O at 1.85 to 1.96 Å, where Sn had 6 O at 2.03 to 2.07 Å.", "Formation energy, not settled: 1.36 eV with the Fermi level in mid-gap (0.14 eV at the valence-band top and 0.10 eV at the conduction-band bottom), under the conditions of growth that favour the defect most, with chemical potentials, counted from the elements at 0 K, of −2.57 eV for Fe and −3.41 eV for Sn, in equilibrium with O₂ gas at 1000 K and 1 bar, solid GeO₂ from the Materials Project and solid Fe₂O₃ from the Materials Project. These energies put the crystal 35 meV per atom above its competing phases of other formulas, so it is taken as level with them, which narrows the chemical potentials' range or fixes them.", "At a charge of −1 the defect can capture a hole from the valence-band top, which frees 1.61 eV. Its luminescence isn't settled, since its levels aren't, so these numbers are only for information. The atoms then move, by 1.4 amu^½ Å in mass-weighted distance, and give 0.74 eV to phonons, so the emission peaks at 0.87 eV. Of that relaxation, 0.27 eV is the correction for the cell's size, mostly for the ions' polarisation beyond it. The motion and its forces are only those within the cell. By the forces that set off that motion, the phonons' mean energy is 54 meV, and so the Huang–Rhys factor is 14. That makes the band 0.47 eV wide at half its height in the cold, and 0.53 eV at 300 K. The two states' parabolas cross 0.26 eV up, which is the classical barrier to capture without light. Any error in HSE06's gap passes into these energies.", "The levels on the other site are only for information, and are from r²SCAN's energies, counted from HSE06's valence-band top. On Sn1 it costs 0.14 eV less in mid-gap, and has (+1/0) at 1.03 eV; (0/−1) at 1.82 eV, though that isn't settled. On Sn1 the levels aren't settled, since at a charge of −2 a run didn't finish or didn't settle. So a lower state on another site may have been missed."]}, "run_times": {"this_property": ["Our DFT code, r²SCAN single point (12 atoms, 4×4×4 k-mesh): 4 s on 4 vCPUs (AMD EPYC).", "Our DFT code, HSE06 single point (12 atoms, 4×4×4 k-mesh): 16 s on 16 vCPUs (AMD EPYC).", "Our DFT code, r²SCAN single point with band energies (12 atoms, 5×5×5 k-mesh, bands at 4 k-points): 7 s on 4 vCPUs (AMD EPYC).", "Our DFT code, r²SCAN DFPT Γ-point phonons, permittivity and Born charges with their ground state (12 atoms, 108 k-points, further k-points of its own for the field's response): 29 s on 16 vCPUs (AMD EPYC).", "pydefect, finite-size charge corrections, 74 runs: 2 to 3 s each on 4 vCPUs, summing to 2.9 min.", "Its runs, timed or not, include those on the perfect crystal, and any on an element, but not those behind its hull of competing phases."]}}